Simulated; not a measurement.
{"formula": "Mg4Sb2O9", "space_group": "P-3c1", "property": "point defect", "of": {"defect": "interstitial H"}, "method": {"name": "r²SCAN supercell at one k-point, searched from several starting structures in PBEsol, corrected for its size, and set against HSE06's band edges", "program": "VASP 6.6.1, with our DFT code for the band edges and the permittivity, and pydefect 0.10.1 for the correction"}, "notes": ["Charges from +1 to −1 were calculated, in a supercell of 120 atoms whose images lie 10.3 Å apart. There, at one mean-value k-point, away from Γ, VASP relaxed twelve defect structures with PBEsol, and then, with r²SCAN, the best at each charge that the defect held. A relaxation stops, often at its first step in the second functional, once it is predicted to gain under 4 meV more in the first or 8 meV in the second, and that gain is counted. One that runs out of steps may have up to 50 meV left. The size correction (after Kumagai and Oba) uses a static permittivity of 8.3 to 11.1 by axis.", "Only its likeliest places were calculated, so a lower one may have been missed. Only the nearest neighbours are listed, so longer bonds may be left out. HSE06 often makes so wide a gap too narrow, by a few tenths of an eV or, in the widest, by over 2 eV, so levels may lie further from one edge or both than is given, and one just inside the true gap may be missed. The edges' error also passes into the formation energies of charged states, and of those with a shallow or localised carrier.", "The remaining notes are on the crystal's structure and ground state.", "The gap in r²SCAN is typically 20 to 30% too narrow, by our tests."], "caution": "Some of these results are doubtful; see the notes after them.", "structure": {"cell": {"a": 5.169, "c": 13.962}, "sites": [["Mg", "4d", "1/3", "2/3", 0.0175], ["Mg", "4d", "1/3", "2/3", 0.3131], ["Sb", "4c", 0, 0, 0.1441], ["O", "6f", 0.2864, 0, 0.25], ["O", "12g", 0.0288, 0.3525, 0.9144]], "relaxed_in": "r²SCAN", "starting_structure": "a calculated one from the Alexandria database"}, "values": {"host_band_gap_eV": 4.82, "stable_charges": [1, 0], "further_charges_may_be_stable": true, "transition_levels": [{"charges": "+1/0", "above_valence_band_eV": null, "below_conduction_band_eV": null}], "formation_energy_with_fermi_level_at_valence_band_top_eV": {"+1": -2.03, "0": null, "-1": 6.62}, "formation_energy_with_fermi_level_in_mid_gap_eV": 0.38, "growth_for_these_energies": {"favours_the_defect": "most", "chemical_potentials_from_elements_at_0_K_eV": {"H": -0.71}, "in_equilibrium_with": ["H₂ gas at 1000 K and 1 bar"]}, "unpaired_electrons": {"+1": 0, "0": 1}}, "ground_state": {"method": "r²SCAN", "program": "our DFT code", "energy_above_hull_meV_per_atom": 0, "magnetic_order": "none"}, "notes_on_the_results": {"notes": ["Aligned by the mean electrostatic potential, HSE06's valence-band top lies 0.87 eV below r²SCAN's, and its conduction-band bottom 0.27 eV above r²SCAN's, whose gap is 3.68 eV with the supercell's settings. These values leave out spin–orbit coupling, which hardly changes the ground state's gap. Unless it is said below, a deep level stays put while those edges move, so its depth changes by that edge's shift.", "It isn't known whether the defect can turn negative.", "At a charge of +1, it has 1 O at 0.99 Å. At a charge of 0 the defect has the localised electron. 32% of its orbital is on one Sb, with 52% in all on four O nearby. The Sb's 6 bonds to O, of 1.91 to 2.07 Å, lengthen by between 0.06 and 0.22 Å.", "At a charge of −1 it or the atoms near it can rearrange, but the best such structure that was found misses being stable by 0.16 eV where it comes nearest: it has 1 O at 0.97 Å.", "The following capture's numbers are only for information, and aren't settled, since the energy of one of its two charges isn't. At a charge of 0 the defect can capture a hole from the valence-band top, which frees 3.66 eV. The atoms then move, by 2.6 amu^½ Å in mass-weighted distance, and give 1.55 eV to phonons, so the emission peaks at 2.12 eV. Of that relaxation, 0.30 eV is the correction for the cell's size, mostly for the ions' polarisation beyond it. The motion and its forces are only those within the cell. By the forces that set off that motion, the phonons' mean energy is 62 meV, and so the Huang–Rhys factor is 25. That makes the band 0.73 eV wide at half its height in the cold, and 0.80 eV at 300 K. The two states' parabolas cross 0.73 eV up, which is the classical barrier to capture without light. Any error in HSE06's gap passes into these energies.", "In r²SCAN the lowest state at a charge of −1 came from the proton's own structure, and lies 0.38 eV below the best from the other starting structures. From +1 to that state the H stays bonded to O, and one Sb–O bond lengthens from 2.07 to 2.47 Å.", "At a charge of 0 the electron is loosely trapped. In our tests such ones came out up to 1.1 eV deeper than in HSE06, so that charge's energy and levels aren't settled.", "These numbers aren't settled, and are only for information. With the Fermi level at the valence-band top, the formation energy came out at 1.63 eV at a charge of 0. A localised carrier's energy is from an orbital of the distorted cell without it, and moves with its band edge from r²SCAN to HSE06. Counted from the valence-band top, the runs put the level (+1/0) at 3.66 eV.", "H₂ is taken as no richer than at 1000 K and 1 bar, and all else is at 0 K. Steam and hydrogen's other gaseous compounds are counted only as solids at 0 K, so in a crystal that hydrogen reduces easily the true formation energy is higher. With the Fermi level less than 2.03 eV above the valence-band top its energy is below zero, so it would form until it had pushed the Fermi level back."], "on_the_method": {"known_error": "This sort of defect wasn't checked systematically, but donors' levels deeper than 0.1 eV were 0.4 eV from measured ones on average, and anion vacancies' 0.6 eV; formation energies were 0.5 eV off for Schottky and Frenkel pairs, nearly all in halides, and a like calculation of neutral oxygen vacancies was 0.8 eV off."}}, "run_times": {"this_property": ["Our DFT code, HSE06 single point (30 atoms, 36 k-points): 46 s on 16 vCPUs (AMD EPYC).", "Our DFT code, r²SCAN single point with band energies (30 atoms, 72 k-points, bands at 4 k-points): 16 s on 4 vCPUs (AMD EPYC).", "Our DFT code, r²SCAN DFPT Γ-point phonons, permittivity and Born charges with their ground state (30 atoms, 36 k-points, further k-points of its own for the field's response): 64 s on 16 vCPUs (AMD EPYC).", "pydefect, finite-size charge corrections, 18 runs: 2 to 5 s each on 4 vCPUs, summing to 47 s.", "Its runs, timed or not, include those on the perfect crystal, and any on an element, but not those behind its hull of competing phases."]}}